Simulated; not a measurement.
{"formula": "Y10NiSb5", "space_group": "Pmc2_1", "property": "relaxed structure and formation energy", "method": {"name": "r²SCAN+rVV10", "program": "dft", "known_error": "On compounds with a large volume per atom in our tests, it missed measured formation enthalpies by 0.06 eV per atom and volumes by 1.7% on average. Its competing phases and elements may have used any of our builds. Put on one zero, their energies agreed within 0.13 meV per atom in nine of ten, but about one magnetic run in fifty ended in another state."}, "notes": ["A learned potential took the relaxation's first steps, and DFT finished it. No distortion of lower symmetry was looked for, except any that an order of spins or orbitals brings, so the crystal may be unstable against one.", "The values with spin–orbit coupling rest on a further run, with no atom moved and the spins started along c. All the others leave it out.", "The hull is built from a list of measured and predicted phases of these elements, in the same method. Most of those were relaxed by a learned potential and then loosely by DFT, which in a few left the potential's cell as it was.", "In our tests the cohesive energies of 22 transition metals missed by 0.4 eV per atom on average, and a compound carries its elements' errors in proportion.", "The states at the Fermi level are averaged over about 0.1 eV.", "A label such as Y1 counts that element's sites, in the structure's order.", "Our list of phases has no other structure of this formula, so none was compared."], "caution": "Some of these results are doubtful; see the notes after them.", "values": {"formation_energy_eV_per_atom": -0.979, "energy_above_hull_meV_per_atom": 7, "cohesive_energy_eV_per_atom": 4.87, "band_gap_eV": 0.0, "states_at_fermi_level_per_eV_per_atom": 0.57, "unenhanced_sommerfeld_coefficient_mJ_per_K2_per_mol_of_atoms": 1.34, "density_g_per_cm3": 5.93, "volume_Å3_per_atom": 27.25, "magnetic_order": "ferromagnetic", "kind_of_order_is_decided_in_this_method": false, "net_moment_μB_per_formula_unit": 2.26, "formation_energy_with_spin_orbit_eV_per_atom": -0.979, "band_gap_with_spin_orbit_eV": 0.0, "states_at_fermi_level_with_spin_orbit_per_eV_per_atom": 0.57, "dimensions_of_bonding": 3, "is_polar": true, "nearest_neighbours_Å": {"Y–Ni": 2.68, "Y–Sb": 3.0}, "neighbours": {"Y1, Y3 and Y8": "1 Ni at 2.68 to 2.76 Å, 4 Sb at 3.17 to 3.51 Å and 4 Y at 3.40 to 3.64 Å", "Y2": "1 Ni at 3.00 Å, 4 Sb (2 at 3.14 and 2 at 3.16 Å) and 6 Y at 3.40 to 3.61 Å", "Y4": "5 Sb (1 at 3.00, 2 at 3.17 and 2 at 3.25 Å) and 7 Y at 3.58 to 3.94 Å", "Y5": "5 Sb (1 at 3.12 and 4 at 3.13 Å) and 8 Y at 3.46 to 3.89 Å", "Y6": "6 Sb at 3.04 to 3.55 Å and 2 Y at 3.54 and 3.62 Å", "Y7": "1 Ni at 2.87 Å, 4 Sb at 3.01 to 3.53 Å and 7 Y at 3.41 to 3.80 Å", "Ni": "7 Y at 2.68 to 3.00 Å", "Sb1": "8 Y at 3.00 to 3.55 Å [triangular dodecahedron]", "Sb2 and Sb3": "9 Y at 3.13 to 3.53 Å"}, "lowest_mixture_of_other_formulas": [{"formula": "Y5Sb3", "space_group": "P6_3/mcm", "share_of_atoms": 0.5, "formation_energy_eV_per_atom": -1.117, "structure_is_from": "the Materials Project"}, {"formula": "Y5NiSb2", "space_group": "Pnma", "share_of_atoms": 0.5, "formation_energy_eV_per_atom": -0.856, "structure_is_by_analogy": true}], "energy_above_that_mixture_meV_per_atom": 7}, "structure": {"cell": {"a": 9.134, "b": 7.985, "c": 11.956}, "sites": [["Y", "2a", 0, 0.0913, 0], ["Y", "2a", 0, 0.2013, 0.2932], ["Y", "2a", 0, 0.3789, 0.5999], ["Y", "2b", 0.5, 0.0945, 0.0065], ["Y", "2b", 0.5, 0.2695, 0.2907], ["Y", "2b", 0.5, 0.4214, 0.5692], ["Y", "4c", 0.1864, 0.4368, 0.8624], ["Y", "4c", 0.2782, 0.069, 0.7273], ["Ni", "2a", 0, 0.1739, 0.7827], ["Sb", "2b", 0.5, 0.3421, 0.8183], ["Sb", "4c", 0.2422, 0.3167, 0.1214], ["Sb", "4c", 0.2574, 0.1836, 0.4666]], "relaxed_in": "r²SCAN+rVV10", "before_relaxation": {"source": "a guess, made by putting other elements into another crystal's structure, and relaxing or resizing it with learned potentials", "space_group": "Pmc2_1", "cell": {"a": 9.185, "b": 7.991, "c": 11.967}, "sites": [["Y", "2a", 0, 0.0921, 0], ["Y", "2a", 0, 0.1999, 0.292], ["Y", "2a", 0, 0.3755, 0.5994], ["Y", "2b", 0.5, 0.093, 0.0049], ["Y", "2b", 0.5, 0.2684, 0.2889], ["Y", "2b", 0.5, 0.4213, 0.5691], ["Y", "4c", 0.1865, 0.4369, 0.863], ["Y", "4c", 0.2771, 0.0701, 0.7258], ["Ni", "2a", 0, 0.1759, 0.7811], ["Sb", "2b", 0.5, 0.3421, 0.8181], ["Sb", "4c", 0.2414, 0.3171, 0.1207], ["Sb", "4c", 0.2592, 0.1844, 0.4658]]}}, "notes_on_the_results": {"notes": ["The formation energy is relative to hcp Y (ferromagnetic in r²SCAN+rVV10, unlike the real metal; the moments lower that metal by about 40 meV per Y atom), ferromagnetic fcc Ni and rhombohedral Sb.", "The relaxed crystal is itself among the listed phases, one built by analogy with a form of Er₁₀NiSb₅.", "The magnetic order is undecided, since the lowest states are too close to rank with confidence. DFT often gives a metal weak moments that the real one lacks, so this one's may not be real."]}, "run_times": {"relaxation_and_ground_state": ["The learned potential PET-OMat, first guess at the structure, which DFT may not use (32 atoms): 8 s on 4 vCPUs (Intel Xeon).", "r²SCAN+rVV10 single point, 22 runs: from 33 s (32 atoms, 54 k-points, light settings) to 21 min (64 atoms, 24 k-points, spin-polarised, light settings) on 16 vCPUs (Intel Xeon), summing to 2.1 h.", "r²SCAN+rVV10 relaxation, 4 runs (spin-polarised): from 6.6 min (32 atoms, 54 k-points, 5 steps) to 18 min (64 atoms, 64 k-points, 2 steps) on 16 vCPUs (Intel Xeon), summing to 42 min.", "r²SCAN+rVV10 relaxation, 3 runs (128 atoms, spin-polarised): from 20 min to 44 min (both of those: 18 k-points, 4 steps) on 32 vCPUs (Intel Xeon), summing to 94 min.", "r²SCAN+rVV10 single point with band energies (32 atoms, 128 k-points, bands at 72 k-points, spin-polarised): 8.3 min on 16 vCPUs (Intel Xeon).", "r²SCAN+rVV10 single point with density of states (32 atoms, 24 k-points, 192-point k-mesh for the density of states, spin-polarised): 4.2 min on 16 vCPUs (Intel Xeon).", "r²SCAN+rVV10+SOC single point with density of states (32 atoms, 24 k-points, 192-point k-mesh for the density of states): 7.2 min on 16 vCPUs (Intel Xeon).", "Together these used 100 vCPU-hours."]}}